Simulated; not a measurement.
{"formula": "Y3IrPt2In3", "space_group": "P-62m", "property": "relaxed structure and formation energy", "method": {"name": "r²SCAN", "program": "dft", "known_error": "On alloys and other crystals with few anions or none in our tests, it missed measured formation enthalpies by 0.05 eV per atom and volumes by 1.5% on average. Its competing phases and elements may have used any of our builds. Put on one zero, their energies agreed within 0.13 meV per atom in nine of ten, but about one magnetic run in fifty ended in another state."}, "notes": ["A learned potential took the relaxation's first steps, and DFT finished it. No distortion of lower symmetry was looked for, except any that an order of spins or orbitals brings, so the crystal may be unstable against one.", "The values with spin–orbit coupling rest on a further run, with no atom moved. All the others leave it out.", "The hull is built from a list of measured and predicted phases of these elements, in the same method. Most of those were relaxed by a learned potential and then loosely by DFT, which in a few left the potential's cell as it was.", "In our tests the cohesive energies of 22 transition metals missed by 0.4 eV per atom on average, and a compound carries its elements' errors in proportion.", "The states at the Fermi level are averaged over about 0.1 eV.", "The formation energy is relative to hcp Y (ferromagnetic in r²SCAN, unlike the real metal; the moments lower that metal by about 40 meV per Y atom), fcc Ir, fcc Pt and tetragonal In.", "Our list of phases has no other structure of this formula, so none was compared."], "structure": {"cell": {"a": 7.558, "c": 3.931}, "sites": [["Y", "3f", 0.4034, 0, 0], ["Ir", "1a", 0, 0, 0], ["Pt", "2d", "1/3", "2/3", 0.5], ["In", "3g", 0.745, 0, 0.5]], "relaxed_in": "r²SCAN", "before_relaxation": {"source": "a calculated one from the Open Quantum Materials Database", "space_group": "P-62m", "cell": {"a": 7.63, "c": 3.907}, "sites": [["Y", "3f", 0.4023, 0, 0], ["Ir", "1a", 0, 0, 0], ["Pt", "2d", "1/3", "2/3", 0.5], ["In", "3g", 0.7429, 0, 0.5]]}}, "values": {"formation_energy_eV_per_atom": -1.021, "energy_above_hull_meV_per_atom": 0, "cohesive_energy_eV_per_atom": 5.25, "band_gap_eV": 0.0, "states_at_fermi_level_per_eV_per_atom": 0.74, "unenhanced_sommerfeld_coefficient_mJ_per_K2_per_mol_of_atoms": 1.74, "density_g_per_cm3": 10.19, "volume_Å3_per_atom": 21.61, "magnetic_order": "none", "formation_energy_with_spin_orbit_eV_per_atom": -1.012, "band_gap_with_spin_orbit_eV": 0.0, "states_at_fermi_level_with_spin_orbit_per_eV_per_atom": 0.71, "dimensions_of_bonding": 3, "is_polar": false, "nearest_neighbours_Å": {"Ir–In": 2.75, "Pt–In": 2.86, "Y–Pt": 3.03}, "neighbours": {"Y": "4 Pt at 3.03 Å, 1 Ir at 3.05 Å and 6 In (2 at 3.24 and 4 at 3.32 Å)", "Ir": "6 In at 2.75 Å and 3 Y at 3.05 Å", "Pt": "3 In at 2.86 Å and 6 Y at 3.03 Å", "In": "2 Ir at 2.75 Å, 2 Pt at 2.86 Å, 6 Y (2 at 3.24 and 4 at 3.32 Å) and 2 In at 3.34 Å"}, "shortest_distances_of_other_pairs_Å": {"Y–Y": 3.93, "Ir–Ir": 3.93, "Pt–Pt": 3.93}, "lowest_mixture_of_other_formulas": [{"formula": "YPtIn", "space_group": "P-62m", "share_of_atoms": 0.667, "formation_energy_eV_per_atom": -1.126, "structure_is_from": "the Materials Project"}, {"formula": "YIrIn", "space_group": "P-62m", "share_of_atoms": 0.333, "formation_energy_eV_per_atom": -0.803, "structure_is_by_analogy": true}], "energy_above_that_mixture_meV_per_atom": -2}, "notes_on_the_results": {"notes": ["No lower state came from starting with parallel or opposed spins."]}, "run_times": {"relaxation_and_ground_state": ["The learned potential PET-MAD, first guess at the structure, which DFT may not use (9 atoms): 11 s on 4 vCPUs (AMD EPYC).", "r²SCAN single point, 13 runs (9 atoms): from 9 s (225 k-points, light settings) to 34 s (225 k-points, spin-polarised, light settings) on 4 vCPUs (AMD EPYC), summing to 3.5 min.", "r²SCAN single point, 6 runs (18 atoms, spin-polarised, light settings): from 12 s (5×5×5 k-mesh) to 35 s (162 k-points) on 16 vCPUs (AMD EPYC), summing to 2.3 min.", "r²SCAN relaxation (9 atoms, 250 k-points, 5 steps): 20 s on 4 vCPUs (AMD EPYC).", "r²SCAN relaxation (9 atoms, 637 k-points, 5 steps): 15 s on 16 vCPUs (AMD EPYC).", "r²SCAN single point with band energies (9 atoms, 270 k-points, bands at 128 k-points): 11 s on 16 vCPUs (AMD EPYC).", "r²SCAN single point with density of states (9 atoms, 128 k-points, 1,024-point k-mesh for the density of states): 26 s on 4 vCPUs (AMD EPYC).", "r²SCAN+SOC single point with density of states (9 atoms, 128 k-points, 1,024-point k-mesh for the density of states): 28 s on 16 vCPUs (AMD EPYC).", "Together these used 69 vCPU-minutes."]}}